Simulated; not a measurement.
{"formula": "Ag2PbBiF8", "space_group": "P-1", "property": "orbital make-up of the electronic states", "method": {"name": "r²SCAN, with Löwdin's projections of the states", "program": "our DFT code", "known_error": "In our tests on 61 crystals, our DFT code and VASP agreed within 0.05 eV on a centre and 1 point on a share nine times in ten, but another choice of orbitals often changes a share by 10 to 60% of itself, and typically moves a centre by 0.1 eV, or by 0.3 for an early metal's d and 0.7 for a metal's p."}, "notes": ["Our DFT code projects the states on free atoms' orbitals, made orthogonal by Löwdin's method, and our own script averages over energy, so counts and shares are approximate.", "A shell's centre is the mean energy of the middle 80% of its filled states, over all its element's atoms, and its marks are the means around their 10% and 90% points. Its count includes its share of the bonds, so a formally empty shell has one too.", "What a shell has below the lowest energy that is counted, as in the 2s bands of N, O and F, is left out, so its count can be short.", "Energies are from the Fermi level, and states are counted down to −12 eV, or −17 for Pb 6s and Bi 6s. A shell may have gaps between its marks, so its centre is a mean and needn't be a level. Weight in a distant band can pull a mark far out, and the centre too.", "Densities of states are of both spins, and are converged to about 5%, except beside narrow peaks and in dips. Those at the Fermi level are averaged over about 0.1 eV, so beside a steep edge they take in its tail.", "The rest of the states lies in shells that aren't named, such as most elements' outer s, or in no orbital, as between the atoms. Most metals' empty p shells aren't projected on, so their neighbours' counts and shares take in part of that weight.", "These states are calculated without spin–orbit coupling, which would split Bi 6p and Pb 6p.", "The remaining notes are on the crystal's structure and ground state.", "Without a U, r²SCAN can turn an insulating oxide or halide with moments into a metal.", "r²SCAN can give a metal moments that are too large, or that the real one lacks, and can choose the wrong order."], "values": {"filled_shells": {"Ag 4d": {"electrons_per_atom": 9.6, "centre_eV": -1.88, "lower_mark_eV": -4.3, "upper_mark_eV": -0.8}, "Pb 6s": {"electrons_per_atom": 1.9, "centre_eV": -5.07, "lower_mark_eV": -7.2, "upper_mark_eV": -0.8}, "Pb 6p": {"electrons_per_atom": 0.7, "centre_eV": -4.25, "lower_mark_eV": -5.1, "upper_mark_eV": -2.3}, "Bi 6s": {"electrons_per_atom": 1.9, "centre_eV": -8.43, "lower_mark_eV": -10.2, "upper_mark_eV": -1.6}, "Bi 6p": {"electrons_per_atom": 0.9, "centre_eV": -5.2, "lower_mark_eV": -5.7, "upper_mark_eV": -3.2}, "F 2p": {"electrons_per_atom": 5.6, "centre_eV": -3.81, "lower_mark_eV": -5.4, "upper_mark_eV": -1.8}}, "states_at_the_fermi_level_per_eV_per_atom": 0.58, "mean_states_per_eV_per_atom_in_ranges_from_the_fermi_level": {"−1.5 to 0 eV": 0.64, "−0.3 to 0 eV": 0.28, "0 to 0.3 eV": 0.27, "0 to 1.5 eV": 0.055}, "shares_at_the_fermi_level_percent": {"Ag 4d": 66, "F 2p": 30, "Pb 6s": 1, "Bi 6p": 1, "the rest": 2}, "states_at_the_fermi_level_per_eV_per_atom_of_its_element": {"Ag 4d": 2.29, "Pb 6s": 0.061, "Pb 6p": 0.022, "Bi 6s": 0.028, "Bi 6p": 0.036, "F 2p": 0.26}}, "structure": {"cell": {"a": 4.062, "b": 5.643, "c": 8.095, "alpha": 85.46, "beta": 90.11, "gamma": 86}, "sites": [["Ag", "2i", 0.4889, 0.494, 0.2466], ["Pb", "1a", 0, 0, 0], ["Bi", "1b", 0, 0, 0.5], ["F", "2i", 0.0386, 0.7556, 0.749], ["F", "2i", 0.0404, 0.7499, 0.2853], ["F", "2i", 0.4708, 0.2337, 0.4767], ["F", "2i", 0.4694, 0.2603, 0.9764]], "relaxed_in": "r²SCAN", "starting_structure": "a calculated one from the Alexandria database"}, "ground_state": {"method": "r²SCAN", "program": "our DFT code", "energy_above_hull_meV_per_atom": 38, "magnetic_order": "ferromagnetic"}, "notes_on_the_results": {"notes": ["Within 1.5 eV of the Fermi level the density of states, per eV and atom and averaged over about 0.1 eV, is highest (1.17) at −1.40 eV. It stays above half of that from −2.18 to −0.63 eV, which reaches beyond those 1.5 eV. Within 1.5 eV of the Fermi level it is lowest (0.000) at the upper end of that range.", "The remaining notes are on the crystal's structure and ground state.", "The ground state's Fermi level lies about 0.1 eV below a gap of about 2.9 eV, with 1 hole between them for every 12 atoms."]}, "run_times": {"this_property": ["Our DFT code, r²SCAN single point with density of states (12 atoms, 315 k-points, 1,536-point k-mesh for the density of states, spin-polarised): 5.0 min on 16 vCPUs (Intel Xeon)."]}}